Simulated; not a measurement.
{"formula": "TmAgTe2", "space_group": "P-3m1", "property": "lattice thermal conductivity", "of": {"temperature_K": 600}, "method": {"name": "the phonons' Boltzmann equation with three-phonon, four-phonon and isotope scattering, and wave-like tunnelling between branches, on forces from r²SCAN+rVV10", "program": "Our DFT code, phono3py 4.13 and FourPhonon 1.3, with our own scripts for the force constants", "known_error": "In our tests near 300 K, some in PBEsol, crystals that were too anharmonic for this method or had imaginary modes came out at 0.3 to 4 times the measured value."}, "notes": ["The crystal is taken as perfectly ordered, and any mixing of its elements on one kind of site, as in a solid solution, would usually lower the conductivity, and greatly if their masses differ widely.", "Wavevectors q are in the reciprocal axes of the conventional cell.", "Our tests of these vibrations against measurement had no crystal with a partly filled 4f shell in the core.", "The values leave out spin–orbit coupling.", "The remaining notes are on the crystal's structure and ground state.", "Tm is calculated as trivalent, with its 4f electrons held in the core, so their moment and levels are left out. Its PAW file is pslibrary's, regenerated with an added f projector that was set by agreement with VASP.", "Tm's empty 4f level may really lie below the conduction band, and narrow the gap.", "r²SCAN+rVV10 puts Cu's and Ag's filled d levels too high, so such a compound's gap is typically 0.6 to 1.1 eV too narrow, and can close.", "With spin–orbit coupling a gap in r²SCAN+rVV10 is usually too narrow, so it needn't be nearer the real one than the gap without.", "The ground state's values with spin–orbit coupling are our DFT code's without it, plus the changes that VASP finds in r²SCAN, since our DFT code can't add it with our PAW files that hold 4f electrons in the core."], "caution": "Some of these results are doubtful; see the notes after them.", "values": {"conductivity_W_per_m_K": null}, "structure": {"cell": {"a": 4.289, "c": 6.942}, "sites": [["Ag", "1a", 0, 0, 0], ["Tm", "1b", 0, 0, 0.5], ["Te", "2d", "1/3", "2/3", 0.2472]], "relaxed_in": "r²SCAN+rVV10", "starting_structure": "a calculated one from the Materials Project"}, "ground_state": {"method": "r²SCAN+rVV10", "program": "our DFT code", "energy_above_hull_meV_per_atom": 5, "magnetic_order_without_4f_moments": "none"}, "notes_on_the_results": {"notes": ["The conductivity isn't settled, since in displacements as large as thermal motion's at 600 K the cubic forces are 31.5% of the harmonic ones, and we trust force constants of the lattice at rest only up to 30%. The fitted force constants give no imaginary phonon.", "Its phonons' widths are on average 21.7% of their frequencies, counting none as over 100%, where we trust this perturbation theory only up to 8%. Without four-phonon scattering, whose calculated rates are unsure once they are so high, the mean width would be 10.9%. The solution itself came to 0.41 W/(m K), as a mean over directions. That and the figures below may be far off, and count as no values. In our tests, crystals that were too anharmonic mostly came out at 0.4 to 0.9 times their measured conductivities, but CuI at 4 times. The force constants were fitted to the forces in 108 randomly displaced supercells, with Born charges found by perturbation theory in our DFT code with r²SCAN.", "By direction, the solution came to 0.44 W/(m K) in the plane of a and b, and 0.36 along c.", "The heat capacity is 1.49 MJ/(m³ K). In displacements as large as classical thermal motion's, the cubic forces are 31% of the harmonic ones. The strongest bonds set that figure, which says little of a loosely held atom. Over all the modes, most of which carry little heat, the phonons' widths are on average 21.7% of their frequencies, and would be 10.9% without four-phonon scattering. Four-phonon collisions make 38% of the scattering of those that carry the heat.", "Half of the heat is carried by phonons below 31 cm⁻¹, and nine tenths below 128, in a spectrum that reaches 166. Half is carried by free paths of over 2.3 nm, in modes that hold 1.1% of the heat capacity. Half is carried by phonons that are faster than 1.5 km/s, and half by those that live longer than 1.3 ps. These medians follow whichever modes still carry the heat, so more scattering can raise them.", "By frequency, in steps of 20 cm⁻¹ from zero, the shares of the heat are 35, 23, 9, 9, 2, 7 and 11%, with 4% above 140. By branch, counted from the lowest at each wavevector, the first 6 carry 15, 25, 24, 5, 5 and 4%, and the other 6 together 22%.", "These are the 8 modes with the largest shares of the heat on this mesh of 3,971 wavevectors, each with its number of equivalent wavevectors, its frequency, speed and lifetime, and their joint share: branch 3 at q = (1/19, 0, 0), ×6, 16 cm⁻¹, 3.3 km/s, 20 ps, 8.9%; branch 2 at q = (1/19, 0, 0), ×6, 8 cm⁻¹, 1.7 km/s, 62 ps, 7.2%; branch 2 at q = (1/19, 0, 1/11), ×6, 11 cm⁻¹, 1.7 km/s, 39 ps, 3.9%; branch 3 at q = (0, 0, 1/11), ×2, 15 cm⁻¹, 3.3 km/s, 25 ps, 3.8%; branch 1 at q = (0, 1/19, 1/11), ×6, 11 cm⁻¹, 1.6 km/s, 32 ps, 3.1%; branch 3 at q = (1/19, 1/19, 0), ×6, 27 cm⁻¹, 3.1 km/s, 4.8 ps, 1.4%; branch 3 at q = (1/19, 0, 1/11), ×6, 21 cm⁻¹, 3.2 km/s, 3.3 ps, 1.2%; branch 3 at q = (0, 1/19, 1/11), ×6, 20 cm⁻¹, 3.1 km/s, 2.9 ps, 1.0%. The modes nearest Γ also stand for the longer waves that the mesh misses, so their shares, and those of the lowest frequencies, depend on the mesh. The four-phonon rates are sampled at random, so the lifetime and share of a mode that is scattered mostly that way can be far off.", "It would be 46% higher without four-phonon scattering, the same with one isotope of each element, and 1% higher by relaxation times. Tunnelling between modes gives 40% of it, or 0.16 W/(m K), which is left out of the shares of the heat above. Our own correction for the longest sound waves, which phono3py's mesh samples poorly, gives 8% of the conductivity. In grains of 100 nm, whose walls scatter every phonon, it is 0.37 W/(m K), or 90% as much. That includes 0.16 W/(m K) of tunnelling, which was calculated again with the walls' scattering added to the modes' widths. Of the heat in those grains, tunnelling aside, half is carried below 40 cm⁻¹ and nine tenths below 130, and the lowest three branches carry 58%. With tunnelling, the conductivity within such a grain is 0.40 W/(m K) along a, 0.40 along b and 0.33 along c. Tunnelling isn't calculated again for the mean values without four-phonon scattering and with one isotope of each element, but is held at 0.16 W/(m K).", "By the fitted force constants, the lowest optical mode at Γ is 51 cm⁻¹, moving the atoms mostly perpendicular to c, with 77% of its kinetic energy on Ag and 17% on Tm; and the lowest mode of the waves that double the cell, at A, is 29 cm⁻¹, moving the atoms mostly perpendicular to c, with 52% of its kinetic energy on Te and 48% on Tm. Under 40 cm⁻¹ the fit can be off by tens of cm⁻¹, and can hide a weak instability. A mode can be low because its atoms are heavy, so these shares needn't show which atom is held most loosely.", "At 600 K its phonons are strongly damped. Heat then also shifts their frequencies, which is left out, and can change the value by a third or more. The 4f levels of Tm, which scatter phonons and hold heat in a real crystal, are left out.", "A separate calculation of its harmonic spectrum, by frozen waves, found no imaginary mode at its own wavevectors.", "The remaining notes are on the crystal's structure and ground state.", "The ground state's band edges weren't searched for again with spin–orbit coupling, so its gap with that may be too wide."]}, "run_times": {"this_property": ["Drawing of randomly displaced supercells: 1 s on 4 vCPUs (AMD EPYC).", "Our DFT code, r²SCAN+rVV10 single point, 56 runs: from 10 s (24 atoms, 18 k-points) to 26 s (32 atoms, 3×3×3 k-mesh) on 16 vCPUs, summing to 13 min.", "Our DFT code, r²SCAN+rVV10 single point, 56 runs: from 8 s (16 atoms, 2×2×2 k-mesh) to 30 s (20 atoms, 16 k-points) on 4 vCPUs (AMD EPYC), summing to 20 min.", "Our DFT code, r²SCAN DFPT permittivity and Born charges with their ground state (4 atoms, 243 k-points, 864-point k-mesh for the field's response in a reduced basis, 2,048-point k-mesh for the sum of the electric susceptibility): 3.8 min on 4 vCPUs (AMD EPYC).", "phono3py and FourPhonon, phonon Boltzmann transport with three-phonon scattering and randomly sampled four-phonon processes, after a fit of force constants to given forces (4 atoms, 3,971 three-phonon q-points): 7.9 min on 16 vCPUs (AMD EPYC).", "Together these used 7.1 vCPU-hours."]}}